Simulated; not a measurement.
{"formula": "Sn2MoO6", "space_group": "P4_2/mnm", "property": "Mössbauer parameters", "of": {"nucleus": "119Sn"}, "method": {"name": "r²SCAN", "program": "dft", "known_error": "In our tests its isomer shifts missed 27 measured ones by 0.12 mm/s on average, and its splittings were typically a quarter off, and too large for tin(II)."}, "notes": ["The parameters are for atoms at rest. They are calculated without the U, on the structure and in the magnetic order that r²SCAN+U gave. The splitting has the sign of eQVzz, for the excited nucleus's tabulated quadrupole moment Q of −132 mb (Stone, IAEA, INDC(NDS)-0833, 2021).", "The hyperfine field rests on the calculated magnetic order, leaves out its orbital and dipolar parts, and isn't given as a value. At Sb in Pd₂MnSb it was 15% too large (Phys. Rev. C 13, OSTI 7362589).", "The isomer shift is against CaSnO₃ or SnO₂, from the density at the nucleus by a straight line that is fitted to measured shifts. How well it ranks similar crystals hasn't been tested.", "Spin–orbit coupling is left out, which can move the gradients at and beside Sn. In our tests it moved some heavy elements' by next to nothing, and Bi's in Bi₂Se₃ by over half.", "The gradients are those of the magnetic state, whose order, uneven filling of the orbitals or slight distortion can give a site a gradient or an asymmetry that the structure's symmetry forbids.", "The remaining notes are on the crystal's structure and ground state.", "The gap in r²SCAN+U may be too narrow, but a U on Mo or W can also open a gap in a crystal that is really a metal.", "r²SCAN+U can choose the wrong magnetic order, or give one to a crystal that really has none."], "caution": "The crystal's structure or ground state is in some doubt; see the notes after the results.", "structure": {"cell": {"a": 4.725, "c": 9.626}, "sites": [["Sn", "4e", 0, 0, 0.3329], ["Mo", "2a", 0, 0, 0], ["O", "4f", 0.3011, 0.3011, 0], ["O", "8j", 0.3061, 0.3061, 0.3344]], "relaxed_in": "r²SCAN+U (U = 2.7 eV on Mo)", "starting_structure": "a calculated one from the Alexandria database"}, "values": {"sites": {"Sn": {"isomer_shift_mm_per_s": 0.17, "quadrupole_splitting_mm_per_s": -0.53, "Vzz_1e21_V_per_m2": 6.43, "asymmetry": 0.08, "Vzz_axis": "at right angles to c", "contact_hyperfine_field_T": null}}}, "ground_state": {"method": "r²SCAN+U", "program": "dft", "energy_above_hull_meV_per_atom": 17, "magnetic_order": "antiferromagnetic"}, "notes_on_the_results": {"notes": ["At Sn the calculation gives a contact hyperfine field of size 26.5 T.", "By Löwdin's projections, Sn's valence shell holds 0.84 s and 1.44 p electrons, of which the p orbital along the axis of Vzz holds 0.46 electrons, and the two across it 0.49 each on average. These counts move charge from anions to cations, so they compare only between sites with like neighbours, and to about 0.03 electron. So small an imbalance says little about the gradient. In a few test crystals an s electron was worth about +3.6 mm/s of shift, and a p electron −0.4.", "The remaining notes are on the crystal's structure and ground state.", "The electrons with a U may settle in several states, and this is the lowest that a search found in this cell."]}, "run_times": {"this_property": ["r²SCAN single point (36 atoms, 24 k-points, spin-polarised): 55 s on 4 vCPUs (AMD EPYC).", "r²SCAN single point, 2 runs (36 atoms, 90 k-points, spin-polarised): 45 s to 2.2 min each on 16 vCPUs (AMD EPYC).", "r²SCAN single point with electric field gradients (36 atoms, 90 k-points, spin-polarised): 38 s on 16 vCPUs (AMD EPYC).", "Together these used 62 vCPU-minutes."]}}